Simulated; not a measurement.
{"formula": "HfZr2In", "space_group": "P4/mmm", "property": "relaxed structure and formation energy", "method": {"name": "r²SCAN", "program": "dft", "known_error": "On alloys and other crystals with few anions or none in our tests, it missed measured formation enthalpies by 0.05 eV per atom and volumes by 1.5% on average. Its competing phases and elements may have used any of our builds. Put on one zero, their energies agreed within 0.13 meV per atom in nine of ten, but about one magnetic run in fifty ended in another state."}, "notes": ["A learned potential took the relaxation's first steps, and DFT finished it. No distortion of lower symmetry was looked for, except any that an order of spins or orbitals brings, so the crystal may be unstable against one.", "The values with spin–orbit coupling rest on a further run, with no atom moved. All the others leave it out.", "The hull is built from a list of measured and predicted phases of these elements, in the same method. Most of those were relaxed by a learned potential and then loosely by DFT, which in a few left the potential's cell as it was.", "In our tests the cohesive energies of 22 transition metals missed by 0.4 eV per atom on average, and a compound carries its elements' errors in proportion.", "The states at the Fermi level are averaged over about 0.1 eV.", "The formation energy is relative to hcp Hf, ω-Zr (lower in r²SCAN than its usual form) and tetragonal In.", "Our list of phases has no other structure of this formula, so none was compared."], "structure": {"cell": {"a": 4.455, "c": 4.436}, "sites": [["Hf", "1a", 0, 0, 0], ["Zr", "2e", 0, 0.5, 0.5], ["In", "1c", 0.5, 0.5, 0]], "relaxed_in": "r²SCAN", "before_relaxation": {"source": "a calculated one from the Open Quantum Materials Database", "space_group": "P4/mmm", "cell": {"a": 4.452, "c": 4.446}, "sites": [["Hf", "1a", 0, 0, 0], ["Zr", "2e", 0, 0.5, 0.5], ["In", "1c", 0.5, 0.5, 0]]}}, "values": {"formation_energy_eV_per_atom": -0.256, "energy_above_hull_meV_per_atom": 6, "cohesive_energy_eV_per_atom": 5.29, "band_gap_eV": 0.0, "states_at_fermi_level_per_eV_per_atom": 0.74, "unenhanced_sommerfeld_coefficient_mJ_per_K2_per_mol_of_atoms": 1.74, "density_g_per_cm3": 8.97, "volume_Å3_per_atom": 22.01, "magnetic_order": "none", "formation_energy_with_spin_orbit_eV_per_atom": -0.258, "band_gap_with_spin_orbit_eV": 0.0, "states_at_fermi_level_with_spin_orbit_per_eV_per_atom": 0.77, "dimensions_of_bonding": 3, "is_polar": false, "nearest_neighbours_Å": {"Hf–Zr": 3.14, "Zr–In": 3.14}, "neighbours": {"Hf": "8 Zr at 3.14 Å and 4 In at 3.15 Å [cuboctahedron]", "Zr": "4 Hf at 3.14 Å, 4 In at 3.14 Å and 4 Zr at 3.15 Å [cuboctahedron]", "In": "8 Zr at 3.14 Å and 4 Hf at 3.15 Å [cuboctahedron]"}, "lowest_mixture_of_other_formulas": [{"formula": "Zr5In3", "space_group": "I4/mcm", "share_of_atoms": 0.5, "formation_energy_eV_per_atom": -0.375, "structure_is_by_analogy": true}, {"formula": "Zr3In", "space_group": "Pm-3m", "share_of_atoms": 0.25, "formation_energy_eV_per_atom": -0.298, "structure_is_from": "the Materials Project"}, {"formula": "Hf", "share_of_atoms": 0.25}], "energy_above_that_mixture_meV_per_atom": 6}, "notes_on_the_results": {"notes": ["The relaxed crystal is itself among the listed phases, one from OQMD.", "No lower state came from starting with parallel or opposed spins."]}, "run_times": {"relaxation_and_ground_state": ["The learned potential PET-MAD, first guess at the structure, which DFT may not use (4 atoms): 18 s on 4 vCPUs (AMD EPYC).", "r²SCAN single point, 17 runs: from 5 s (4 atoms, 392 k-points, light settings) to 24 s (8 atoms, 180 k-points, spin-polarised, light settings) on 4 vCPUs (AMD EPYC), summing to 3.5 min.", "r²SCAN relaxation (4 atoms, 432 k-points, 5 steps): 14 s on 4 vCPUs (AMD EPYC).", "r²SCAN relaxation (4 atoms, 2,420 k-points, 4 steps): 13 s on 16 vCPUs (AMD EPYC).", "r²SCAN single point with band energies (4 atoms, 490 k-points, bands at 224 k-points): 9 s on 4 vCPUs (AMD EPYC).", "r²SCAN single point with density of states (4 atoms, 1,458 k-points): 16 s on 4 vCPUs (AMD EPYC).", "r²SCAN+SOC single point with density of states (4 atoms, 1,458 k-points): 14 s on 16 vCPUs (AMD EPYC).", "Together these used 25 vCPU-minutes."]}}